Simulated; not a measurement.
{"formula": "SrCdIn2Cl6", "space_group": "P4mm", "property": "Bader charges", "method": {"name": "r²SCAN+rVV10, with Bader's analysis of the density", "program": "our DFT code", "known_error": "In our tests on over 100 crystals, our DFT code's and VASP's mean charges of an element differed by 0.01 e in the median, and by about 0.3 e at most, in perchlorates, where our DFT code's match a calculation with all the electrons."}, "notes": ["Sites are numbered by element in the order of the structure's list, and are given only where an element's atoms differ by 0.05 e or more.", "A Bader charge is not an oxidation state: in a salt it's usually smaller, and in an alloy it also counts how the atoms share the space.", "Our own script averages the atoms' charges, and gives any maximum of the density on a bond between two like atoms of a non-metal or metalloid to those atoms.", "The remaining notes are on the crystal's structure and ground state.", "The gap of a halide in r²SCAN+rVV10 is typically 25 to 35% too narrow, by our tests."], "structure": {"cell": {"a": 7.423, "c": 5.677}, "sites": [["Sr", "1a", 0, 0, 0], ["Cd", "1b", 0.5, 0.5, 0.0046], ["In", "2c", 0.5, 0, 0.5767], ["Cl", "1a", 0, 0, 0.4866], ["Cl", "1b", 0.5, 0.5, 0.4382], ["Cl", "4d", 0.262, 0.262, 0.8918]], "relaxed_in": "r²SCAN+rVV10", "starting_structure": "a calculated one from the Alexandria database"}, "values": {"mean_charges_e": {"Sr": 1.61, "Cd": 1.23, "In": 0.81, "Cl": -0.74}, "charges_of_unlike_sites_e": {"Cl1": -0.82, "Cl2": -0.71, "Cl3": -0.74}, "mean_basin_volumes_Å3": {"Sr": 18.4, "Cd": 16.6, "In": 37.2, "Cl": 33.5}}, "ground_state": {"method": "r²SCAN+rVV10", "program": "our DFT code", "energy_above_hull_meV_per_atom": 99, "magnetic_order": "none"}, "run_times": {"this_property": ["Our DFT code, r²SCAN+rVV10 single point with Bader charges (10 atoms, 175 k-points): 13 s on 4 vCPUs (AMD EPYC)."]}}